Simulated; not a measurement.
{"material": "amorphous SiO₂/largely crystalline HfO₂ with an oxide layer of 50% Nd and 50% Sc", "family": "dipole layers between amorphous silica and largely crystalline hafnia", "design": {"dopant": "Sc", "codopant": "Nd", "share": 50}, "added_cations_1e14_per_cm2": {"Nd": 3.63, "Sc": 3.63}, "method": "Learned potentials made this structure. NEP89 quenched the two films, and PET-MAD relaxed them, and then, with every mass set to 25 u, melted the middle of the stack at 5000 K, held it at 3200 K for 4.5 ps, cooled it to 1400 K in 9 ps and then to 100 K, and relaxed it. r²SCAN in our DFT code at 500 eV (PAW, Γ point, dipole correction) then relaxed it for up to 12 steps, towards 0.12 eV/Å. Atoms tagged 0 stayed where the potentials put them, and those tagged 2 moved as one body. The undoped stacks' and crystalline oxides' values were calculated beforehand in our DFT code, with the same PAW files. A threshold shift is the vacuum step of a blank, which is the same stack with a layer of HfO₂, less this stack's. The learned potential is poor for open 4f shells, so it melted La in place of Nd, and only the DFT relaxation tells the two apart. There Nd is trivalent, with its 4f electrons held in the core, so their levels are left out of the gap.", "check_against_measurements": "This method missed its check: for six elements, differences between mean shifts were 0.32 V off, where 0.25 was allowed and predicting no change gives 0.44. That supports a large change's direction, and not its size. The other quantities are unchecked. No measured shift was compared for Nd. Measured with Sc alone, in other stacks: −0.05 V for a whole film of its oxide, with fixed charge taken out (Adachi et al., ECS Transactions 11(4), 157, 2007).", "limits": "There is no silicon channel, gate metal or fixed charge, and the layer was put at the interface by hand. The potentials have no explicit long-range electrostatics. PET-MAD's energies favour large dipoles more than r²SCAN's do, so it probably exaggerates differences between layers. The slab's free faces can set its gap. The melt's height is fixed by an assumed volume for each oxide, which the added thickness mostly repeats.", "note": "This is one small glass. Its step scatters from glass to glass by 0.6 to 1.2 V, depending on the layer, so only the mean of many is a prediction. A state's shares are as our DFT code divides it among the atoms, and another division would give other shares.", "caution": "Some of these results are doubtful; see the notes after them.", "zero_of_the_shifts": "The blank only adds HfO₂ to HfO₂, which should shift nothing, yet its vacuum step lies 0.26 ± 0.05 V from that of the stack with no layer, for an unknown cause. So the zero of these shifts is unsure by about that much, and those from the blank were mostly more negative than the measured ones.", "threshold_shift_of_all_cells_V": {"mean": -0.433, "standard_error": 0.063, "cells": 128, "mean_from_the_stack_with_no_layer": -0.168}, "r2SCAN": {"vacuum_step_hafnia_less_silica_eV": -1.384, "slab_gap_eV": 4.341, "highest_filled_state_shares": {"Si": 0.02, "O": 0.94, "Hf": 0.01, "Sc": 0.01, "Nd": 0.01}, "lowest_empty_state_shares": {"Si": 0.0, "O": 0.35, "Hf": 0.27, "Sc": 0.32, "Nd": 0.05}, "threshold_shift_V": -0.758, "largest_force_left_eV_per_angstrom": 0.075, "dopants": {"Nd": {"effective_coordination_number": 5.82, "oxygen_bond_angstrom": 2.405, "share_of_its_oxygens_on_Si": 0.59, "share_of_its_oxygens_on_Hf": 0.41}, "Sc": {"effective_coordination_number": 4.61, "oxygen_bond_angstrom": 2.024, "share_of_its_oxygens_on_Si": 0.12, "share_of_its_oxygens_on_Hf": 0.81}}, "Si_O_Si_bridges": 43, "oxygens_on_one_Si": 10, "O_O_bonds": 0}, "structure_from_the_learned_potentials": {"cell_angstrom": [10.5, 10.5, 29.0], "elements": "Si Si O O O Si O Si Si O O Si O O Si O O O O O O Si O O Si Si Si Si O O O Si O O O O Si O Si O O O O O Si O O O Si O O Si O Si O O Si O O O Si O Si O O O O O Si O Si O Hf O Hf O O O O O O O O O Hf Hf Hf Hf O O O O O O O Hf Hf Hf O O O O O Hf Hf O O O O Hf O Hf O O O Hf O Hf Hf O Hf O O Hf O O O O Hf Hf Hf O Hf O O O O O Hf O Hf O O O O Sc O O O Nd Nd O Nd O Sc O O Sc O O O Nd O Sc", "tags": "11010011101110000100101101000010011000100000001101111100010111110011101111111111112121212122211211222122222122221212212212121221212111212111122211111111111111111111", "positions_angstrom": [[3.873, 4.644, 12.641], [5.747, 7.573, 9.64], [6.332, 1.3, 5.295], [2.783, 4.61, 16.526], [5.314, 8.679, 8.502], [4.929, 1.329, 6.149], [1.499, 0.785, 10.372], [7.315, 3.207, 10.364], [3.165, 9.864, 13.813], [9.841, 3.925, 7.022], [4.663, 5.463, 13.868], [7.921, 0.642, 11.999], [1.104, 3.089, 11.628], [1.359, 10.039, 5.542], [8.41, 9.022, 7.489], [3.289, 8.158, 5.722], [5.456, 6.79, 6.518], [7.57, 3.916, 11.778], [3.045, 9.826, 7.734], [9.927, 9.384, 7.06], [4.284, 7.205, 10.238], [8.284, 3.799, 7.484], [2.214, 8.783, 9.926], [3.098, 2.718, 9.918], [10.483, 0.13, 6.187], [0.315, 6.882, 11.321], [7.74, 1.018, 6.069], [6.879, 6.454, 7.213], [4.402, 2.863, 6.229], [0.426, 1.409, 7.057], [7.672, 1.583, 10.692], [3.821, 6.833, 6.501], [3.861, 0.31, 5.458], [6.19, 10.121, 15.569], [0.117, 3.81, 13.963], [8.003, 7.577, 6.884], [0.567, 2.962, 7.448], [3.082, 6.84, 7.979], [1.546, 2.409, 10.234], [7.867, 2.301, 7.056], [8.279, 9.181, 9.081], [9.19, 0.723, 5.316], [6.716, 6.516, 8.832], [3.444, 5.372, 5.874], [4.472, 10.071, 8.508], [1.948, 3.514, 6.874], [4.29, 0.523, 14.13], [4.106, 0.009, 10.028], [2.856, 9.693, 6.104], [0.717, 6.014, 15.472], [6.394, 2.042, 14.594], [2.785, 7.295, 9.545], [6.758, 8.055, 10.824], [5.954, 0.531, 14.258], [8.104, 3.951, 9.075], [0.556, 2.949, 9.066], [3.469, 4.04, 6.824], [0.56, 7.968, 12.493], [7.447, 10.14, 6.851], [8.95, 1.225, 13.103], [4.281, 3.812, 9.795], [6.588, 0.111, 12.816], [0.884, 4.33, 12.634], [10.425, 5.44, 11.967], [3.98, 4.497, 8.329], [5.157, 0.792, 7.682], [1.568, 6.473, 10.282], [8.661, 9.695, 11.597], [2.638, 10.158, 10.658], [7.414, 4.981, 6.788], [8.306, 8.502, 10.527], [9.447, 7.372, 10.552], [7.851, 6.663, 19.541], [0.628, 4.803, 18.125], [7.462, 0.79, 19.434], [0.714, 10.295, 17.735], [9.398, 0.101, 19.451], [9.441, 7.954, 19.974], [2.706, 10.03, 12.265], [2.409, 7.862, 20.104], [5.863, 2.406, 20.008], [9.683, 2.632, 19.972], [2.438, 9.489, 23.697], [4.567, 4.892, 18.787], [2.435, 2.805, 22.171], [2.594, 3.938, 18.493], [5.935, 8.054, 22.177], [9.515, 9.014, 17.96], [4.186, 6.65, 21.691], [5.562, 10.405, 19.184], [9.437, 9.485, 23.701], [7.685, 9.172, 21.884], [2.435, 1.428, 23.643], [5.958, 4.27, 16.263], [2.305, 5.061, 13.032], [4.188, 0.139, 23.268], [5.557, 9.248, 17.218], [9.207, 3.886, 18.495], [2.436, 6.679, 23.646], [0.686, 9.172, 21.881], [0.689, 6.651, 21.69], [4.13, 2.452, 17.923], [0.686, 3.922, 21.878], [5.936, 2.805, 22.171], [7.687, 0.138, 23.27], [2.433, 4.237, 23.698], [7.684, 6.652, 21.69], [5.977, 7.475, 19.924], [4.185, 1.401, 21.687], [7.686, 5.388, 23.27], [0.688, 1.4, 21.685], [9.436, 2.804, 22.171], [8.595, 7.084, 17.692], [5.937, 4.233, 23.7], [8.035, 5.915, 14.67], [4.185, 5.389, 23.272], [7.687, 1.4, 21.686], [0.799, 4.005, 15.943], [0.687, 5.388, 23.269], [9.436, 6.675, 23.644], [0.658, 1.201, 19.49], [4.186, 3.923, 21.883], [2.4, 0.095, 19.752], [9.436, 8.054, 22.175], [2.457, 2.616, 20.065], [4.189, 9.175, 21.88], [9.436, 1.424, 23.64], [2.399, 5.418, 19.823], [2.437, 8.055, 22.174], [4.094, 1.2, 19.578], [0.687, 0.139, 23.267], [7.66, 2.274, 18.132], [4.1, 6.668, 19.584], [0.774, 7.722, 18.002], [5.935, 9.483, 23.705], [1.92, 2.39, 15.341], [9.437, 4.235, 23.698], [9.446, 5.382, 19.912], [5.958, 3.562, 18.141], [9.6, 8.744, 15.818], [0.656, 6.43, 19.558], [5.937, 1.423, 23.638], [7.687, 3.923, 21.881], [5.933, 6.674, 23.646], [4.07, 3.101, 12.944], [2.315, 9.041, 18.454], [7.371, 4.85, 18.736], [7.532, 9.652, 18.004], [1.822, 10.173, 14.734], [8.212, 3.511, 13.923], [10.248, 9.664, 13.715], [9.355, 3.859, 16.44], [2.9, 6.829, 15.557], [3.608, 10.271, 17.215], [6.168, 5.98, 15.214], [3.81, 7.762, 17.91], [3.663, 8.406, 14.195], [1.976, 0.812, 16.483], [1.162, 2.357, 17.831], [5.756, 3.18, 9.854], [5.714, 7.491, 16.304], [4.213, 2.966, 15.136], [4.135, 4.854, 11.05], [9.392, 6.729, 15.86]]}, "structure_after_r2SCAN": {"cell_angstrom": [10.5, 10.5, 29.0], "elements": "Si Si O O O Si O Si Si O O Si O O Si O O O O O O Si O O Si Si Si Si O O O Si O O O O Si O Si O O O O O Si O O O Si O O Si O Si O O Si O O O Si O Si O O O O O Si O Si O Hf O Hf O O O O O O O O O Hf Hf Hf Hf O O O O O O O Hf Hf Hf O O O O O Hf Hf O O O O Hf O Hf O O O Hf O Hf Hf O Hf O O Hf O O O O Hf Hf Hf O Hf O O O O O Hf O Hf O O O O Sc O O O Nd Nd O Nd O Sc O O Sc O O O Nd O Sc", "tags": "11010011101110000100101101000010011000100000001101111100010111110011101111111111112121212122211211222122222122221212212212121221212111212111122211111111111111111111", "positions_angstrom": [[3.847, 4.537, 12.422], [5.763, 7.577, 9.646], [6.332, 1.3, 5.295], [2.949, 4.439, 15.986], [5.314, 8.679, 8.502], [4.929, 1.329, 6.149], [1.482, 0.683, 10.236], [7.34, 3.129, 10.331], [3.352, 9.57, 13.619], [9.841, 3.925, 7.022], [4.613, 5.32, 13.666], [8.019, 0.579, 11.861], [1.246, 2.926, 11.52], [1.359, 10.039, 5.542], [8.41, 9.022, 7.489], [3.289, 8.158, 5.722], [5.456, 6.79, 6.518], [7.522, 3.755, 11.783], [3.045, 9.826, 7.734], [9.927, 9.384, 7.06], [4.303, 7.219, 10.254], [8.284, 3.799, 7.484], [2.19, 8.707, 9.887], [3.151, 2.57, 9.727], [10.483, 0.13, 6.187], [0.32, 6.757, 11.233], [7.74, 1.018, 6.069], [6.879, 6.454, 7.213], [4.402, 2.863, 6.229], [0.426, 1.409, 7.057], [7.802, 1.513, 10.546], [3.821, 6.833, 6.501], [3.861, 0.31, 5.458], [6.374, 9.652, 15.169], [0.076, 3.558, 13.672], [8.003, 7.577, 6.884], [0.567, 2.962, 7.448], [3.082, 6.84, 7.979], [1.609, 2.3, 10.103], [7.867, 2.301, 7.056], [8.279, 9.181, 9.081], [9.19, 0.723, 5.316], [6.716, 6.516, 8.832], [3.444, 5.372, 5.874], [4.472, 10.071, 8.508], [1.948, 3.514, 6.874], [4.384, 0.308, 13.983], [4.106, -0.05, 10.044], [2.856, 9.693, 6.104], [0.726, 5.743, 15.047], [6.466, 1.738, 14.559], [2.813, 7.236, 9.542], [6.803, 8.026, 10.827], [6.059, 0.268, 14.066], [8.104, 3.951, 9.075], [0.556, 2.949, 9.066], [3.469, 4.04, 6.824], [0.568, 7.76, 12.478], [7.447, 10.14, 6.851], [9.018, 1.139, 13.002], [4.31, 3.704, 9.711], [6.627, 0.063, 12.556], [0.865, 4.18, 12.426], [10.41, 5.274, 11.75], [3.98, 4.497, 8.329], [5.157, 0.792, 7.682], [1.605, 6.388, 10.242], [8.801, 9.627, 11.533], [2.618, 10.083, 10.586], [7.414, 4.981, 6.788], [8.353, 8.44, 10.491], [9.486, 7.306, 10.452], [8.104, 6.523, 18.869], [0.844, 4.559, 17.629], [7.8, 0.593, 18.938], [1.06, 10.138, 17.221], [9.729, -0.108, 18.908], [9.749, 7.759, 19.374], [2.584, 9.957, 12.213], [2.713, 7.658, 19.498], [6.077, 2.234, 19.395], [9.914, 2.396, 19.417], [2.711, 9.276, 23.082], [4.811, 4.668, 18.195], [2.709, 2.592, 21.556], [2.86, 3.75, 17.956], [6.209, 7.841, 21.562], [9.873, 8.846, 17.396], [4.46, 6.437, 21.076], [5.951, 10.172, 18.833], [9.711, 9.272, 23.087], [7.959, 8.959, 21.269], [2.709, 1.216, 23.029], [6.263, 4.093, 15.673], [2.28, 4.919, 12.878], [4.462, -0.074, 22.654], [5.933, 8.921, 16.951], [9.403, 3.695, 18.021], [2.71, 6.466, 23.032], [0.96, 8.959, 21.266], [0.962, 6.438, 21.075], [4.359, 2.258, 17.255], [0.959, 3.709, 21.264], [6.21, 2.592, 21.556], [7.961, -0.075, 22.655], [2.707, 4.024, 23.083], [7.958, 6.439, 21.076], [6.218, 7.336, 19.29], [4.458, 1.188, 21.072], [7.96, 5.176, 22.655], [0.962, 1.187, 21.071], [9.71, 2.592, 21.556], [9.065, 6.866, 17.108], [6.211, 4.02, 23.085], [8.097, 5.724, 14.21], [4.459, 5.176, 22.657], [7.961, 1.188, 21.072], [0.958, 3.715, 15.522], [0.96, 5.175, 22.654], [9.71, 6.462, 23.029], [0.958, 0.993, 18.939], [4.46, 3.71, 21.268], [2.655, -0.122, 19.273], [9.71, 7.842, 21.56], [2.761, 2.395, 19.464], [4.463, 8.962, 21.265], [9.71, 1.212, 23.025], [2.652, 5.246, 19.24], [2.711, 7.842, 21.559], [4.376, 0.918, 18.921], [0.961, -0.074, 22.652], [7.903, 2.065, 17.608], [4.367, 6.452, 18.962], [1.128, 7.533, 17.377], [6.209, 9.27, 23.09], [2.124, 2.137, 14.808], [9.71, 4.022, 23.083], [9.656, 5.227, 19.36], [6.223, 3.339, 17.57], [9.823, 8.729, 15.283], [0.884, 6.233, 18.944], [6.211, 1.21, 23.024], [7.96, 3.71, 21.266], [6.207, 6.461, 23.031], [4.132, 2.984, 12.565], [2.616, 8.847, 17.905], [7.574, 4.684, 18.175], [7.876, 9.401, 17.568], [2.105, 9.682, 14.686], [8.207, 3.301, 13.926], [10.575, 9.777, 13.384], [9.529, 3.481, 16.027], [2.794, 6.614, 15.053], [4.038, 10.162, 17.048], [6.288, 5.93, 14.831], [4.05, 7.513, 17.234], [3.969, 8.124, 13.752], [2.415, 0.695, 16.085], [1.449, 2.177, 17.281], [5.781, 3.081, 9.799], [6.435, 7.137, 16.321], [4.403, 2.876, 14.72], [4.08, 4.838, 10.859], [9.515, 6.701, 15.164]]}, "notes_on_the_results": {"known_limit": "Where our DFT code holds a lanthanide's 4f shell in the core, it uses pslibrary's PAW files with an added f projector. That projector was set by agreement with VASP, so a repeat in VASP isn't wholly independent. "}, "run_times": ["melt and quench of 2 cells with the learned potential PET-MAD, 64 runs (164 atoms): 2,202 to 6,378 s each on 4 vCPUs (AMD EPYC, Intel Xeon).", "r²SCAN relaxation in our DFT code, 128 runs (164 atoms): 132 to 704 s each on 16 vCPUs (AMD EPYC, Intel Xeon).", "HSE06 single point in our DFT code, 4 runs (164 atoms): 435 to 778 s each on 16 vCPUs (AMD EPYC)."]}